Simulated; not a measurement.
{"formula": "TaV2", "space_group": "Fd-3m", "property": "relaxed structure and ground state", "method": {"name": "r²SCAN+D3", "program": "dft", "in_general": "The crystal is relaxed with density functional theory in a plane-wave PAW code, using r²SCAN+D3, with spin. That is r²SCAN, a meta-GGA functional, with the D3(BJ) correction for dispersion forces. DFT starts from a learned potential's guess (PET-MAD or PET-OMat) where that lies near the starting structure, and from the starting structure too where the guess goes far. A few collinear magnetic orders are tried wherever a moment survives, and the relaxation keeps the starting symmetry unless such an order lowers it. All this is at 0 K, for perfectly ordered crystals, without zero-point energy, spin–orbit coupling or a Hubbard U. D3 adds an attraction between pairs of atoms, whose strength goes by their elements and their numbers of neighbours. It is used with Becke–Johnson damping and without its three-body term. D4 has one, but its pair terms differ too, since they depend on charges and have other fitted numbers. In the binding between layers, chains or molecules, that difference outweighed the triples in about half of 38 crystals that we compared. For some elements the pairs' strength can change abruptly with the number of neighbours, which put steps of up to 75 meV per atom in the energies of their measured crystals as we scaled the cells. Such steps turned up with Cr, Mn, Fe, Co, Ni, Ge, Mo, Tc, Ru, Pd, In, Sn, W, Re, Tl and Pb, though seldom with some of them."}, "values": {"volume_Å3_per_atom": 14.66, "density_g_per_cm3": 10.68, "formation_energy_eV_per_atom": -0.118, "band_gap_eV": 0.0, "magnetic_order": "none"}, "structure": {"origin_choice": 2, "cell": {"a": 7.06}, "sites": [["Ta", "8a", 0.125, 0.125, 0.125], ["V", "16d", 0.5, 0.5, 0.5]], "relaxed_in": "r²SCAN+D3", "starting_structure": "a measured one from the Crystallography Open Database", "before_relaxation": {"space_group": "Fd-3m", "origin_choice": 2, "cell": {"a": 7.16}, "sites": [["Ta", "8a", 0.125, 0.125, 0.125], ["V", "16d", 0.5, 0.5, 0.5]]}}, "measured": ["Measured at an unlisted temperature: a = 7.160 Å (Vestnik Moskovskogo Universiteta, Khimiya 11, 696, 1970; COD 1527465). The relaxed volume is 4.1% smaller."], "notes_on_the_results": {"notes": ["Relaxed TaV₂: space group Fd-3m, 6 atoms in the primitive cell, 14.66 Å³ per atom, 10.68 g/cm³", "Neighbours: Ta has 12 V at 2.93 Å and 4 Ta at 3.06 Å. V has 6 V at 2.50 Å and 6 Ta at 2.93 Å [icosahedron].", "Formation energy: −0.118 eV per atom, from bcc Ta (space group Im-3m) and bcc V (space group Im-3m).", "Magnetism: no moments. No lower state came from starting with parallel or opposed spins. The first, coarse run had moments, which died in the relaxation.", "Band gap (r²SCAN+D3): none, so it is a metal. The density of states at the Fermi level, averaged over about 0.1 eV, is 1.67 per eV per atom."]}, "run_times": {"this_calculation": ["r²SCAN+D3 single point, 12 runs: from 4 s (6 atoms, 7×7×7 k-mesh, light settings) to 43 s (12 atoms, 216 k-points, spin-polarised, light settings) on 4 vCPUs, summing to 2.8 min.", "r²SCAN+D3 relaxation, 2 runs (6 atoms, 432 k-points, spin-polarised, 5 steps): 12 to 15 s each on 4 vCPUs (Intel Xeon).", "r²SCAN+D3 single point with band energies (6 atoms, 8×8×8 k-mesh, bands at 96 k-points): 5 s on 4 vCPUs (AMD EPYC).", "s-dftd3, D3 dispersion energies at several volumes (6 atoms): 1 s on 4 vCPUs (Intel Xeon).", "Together these used 13 vCPU-minutes."]}}